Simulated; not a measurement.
{"formula": "C10H7BrN2", "space_group": "P2_1/c", "property": "band gap", "method": {"name": "HSE06, without phonons or spin–orbit coupling, but for the values that name the coupling", "program": "dft", "known_error": "In our tests on crystals of molecules or rare-gas atoms, HSE06's gap was 2 to 4.6 eV narrower than our G₀W₀'s and 3.8 narrower than one measured band gap, though 0.3 above one edge of absorption."}, "notes": ["Coordinates of k are in the reciprocal axes of the conventional cell."], "values": {"band_gap_eV": 4.02, "gap_type": "indirect, but nearly direct", "valence_top_at": "zone-boundary point k = (0, 0.5, 0.5)", "conduction_bottom_at": "Γ", "least_direct_gap_eV": 4.04, "least_direct_gap_at": "Γ", "band_gap_with_spin_orbit_eV": 4.02}, "structure": {"cell": {"a": 8.308, "b": 10.783, "c": 9.85, "beta": 106.39}, "sites": [["C", "4e", 0.0434, 0.2127, 0.0611], ["C", "4e", 0.0384, 0.0973, 0.8695], ["C", "4e", 0.0565, 0.0217, 0.7595], ["C", "4e", 0.0804, 0.0133, 0.3501], ["C", "4e", 0.128, 0.637, 0.6384], ["C", "4e", 0.145, 0.1482, 0.9979], ["C", "4e", 0.2413, 0.5299, 0.8549], ["C", "4e", 0.2672, 0.6065, 0.7503], ["C", "4e", 0.331, 0.1356, 0.0594], ["C", "4e", 0.4247, 0.2087, 0.9831], ["H", "4e", 0.0635, 0.0731, 0.4332], ["H", "4e", 0.0761, 0.2386, 0.6608], ["H", "4e", 0.2185, 0.7493, 0.5003], ["H", "4e", 0.3461, 0.5029, 0.9431], ["H", "4e", 0.368, 0.1663, 0.1699], ["H", "4e", 0.3718, 0.0391, 0.0593], ["H", "4e", 0.3908, 0.6406, 0.7535], ["N", "4e", 0.1194, 0.7061, 0.5201], ["N", "4e", 0.4973, 0.2323, 0.422], ["Br", "4e", 0.2726, 0.5329, 0.2529]], "relaxed_in": "r²SCAN+rVV10", "starting_structure": "a measured one from the Crystallography Open Database"}, "ground_state": {"method": "r²SCAN+rVV10", "program": "dft", "energy_above_hull_meV_per_atom": 294, "band_gap_eV": 3.31, "magnetic_order": "none"}, "notes_on_the_results": {"notes": ["Spin–orbit coupling doesn't change the gap in r²SCAN on this structure, and so is taken not to change HSE06's.", "The remaining notes are on the crystal's structure and ground state.", "Its volume ends 7% smaller than in the measured structure from which it began. The calculation leaves out thermal and zero-point expansion."]}, "run_times": {"this_property": ["HSE06 single point with band energies (80 atoms, 6 k-points, bands at 6 k-points): 67 s on 32 vCPUs (Intel Xeon).", "r²SCAN single point, 2 runs (80 atoms): 13 s (16 k-points) and 28 s (48 k-points) on 16 vCPUs (Intel Xeon).", "r²SCAN single point with band energies, 2 runs (80 atoms, 16 k-points): 22 s (bands at 20 k-points) and 51 s (bands at 57 k-points) on 16 vCPUs (Intel Xeon).", "r²SCAN+SOC single point with band energies (80 atoms, 16 k-points, with a search for the band edges over many further k-points): 74 s on 16 vCPUs (Intel Xeon).", "Together these used 86 vCPU-minutes.", "Of these, the runs added for a study of the band edges with spin–orbit coupling (methods run: r²SCAN, r²SCAN+SOC) used 50 vCPU-minutes.", "A calculation may also rest on runs that weren't added for it."]}}